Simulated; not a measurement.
{"film": "amorphous In–Ga oxide (In:Ga = 2:1)", "defect": "one added H", "method": "Plane-wave PAW DFT in VASP 6.6.1, with the potentials In_d, Ga_d_GW, Zn, O and H, at 450 eV, in a periodic amorphous cell of about 72 metal atoms, made self-consistent at the one k-point (¼, ¼, ¼). Each run begins with a rough one in PBEsol, which in a charged cell gives a BRMIX warning, as it starts from neutral atoms. Every run is a single point at a structure that r²SCAN relaxed in our DFT code, in a cell that a learned potential had quenched. A defect's structure is a minimum from a search about one site. It needn't be the lowest there, nor its charge the stable one. The cell has one defect for about 100 O, and a uniform background cancels any charge. Its O are matched to the perfect film's by the least movement, which also names any vacant site, and a distance from the defect is from the nearest of that site and its H. r²SCAN and LAK are meta-GGAs, and HSE06 is a screened hybrid. A shift is a core electron's binding energy, as XPS sees it, less its element's mean in the perfect cell. An initial-state shift has no hole, and is that of the depth of r²SCAN's 1s level, for the metals too. A shift with the hole comes from the cost in total energy of taking an electron from one atom's O 1s, In 3d, Ga 2p or Zn 2p shell and out of the cell, while the valence electrons relax, without spin, and the atoms and the other core electrons are held. That cost less the 1s level's depth is set against its mean over eight O, or two atoms of that metal, drawn at random from the perfect cell, and the difference is added to the initial-state shift. A defect's cell is aligned with the perfect one on the levels of the half of the atoms that lie furthest from the defect. The atoms described are any hydroxyl's O, the nearest metal to any H on metal and, where electrons are trapped, the nearby metal or pair of metals whose spheres gain most s electrons in r²SCAN. Beside an H, those must also match the metals that hold the electrons in our DFT code. If that leaves no O or no metal, the most changed one is added, which is that within 4 Å whose 1s level the defect moves most, up or down. In, Ga and Zn count as bonded to O within 2.65, 2.35 and 2.5 Å, and to H within 2.45, 2.2 and 2.25, and H to O within 1.3.", "film's_making": "The film is modelled by 8 cubic, periodic and stoichiometric cells of 180 atoms, with no surface and no hydrogen of their own. A learned potential cooled each from a melt, at 10 K/ps from 1,900 to 700 K, at no pressure. r²SCAN relaxed the cells to zero pressure, though a cube keeps a shear stress of about 1 GPa, and aged them: it put a vacancy (neutral, and +2) or a proton at each O, or a hydride beside each metal atom, relaxed, undid that and relaxed again, and kept any form that was over 0.04 eV lower with no O–O or metal–metal bond. A wider search can still find lower ones. A sputtered or ALD film isn't made so, and its structure may differ.", "known_errors": "An initial-state shift can have the wrong sign beside a defect: in our first 450 or so defects, r²SCAN's hole added 0.4 to 1.0 eV at a hydroxyl, and took 0.3 to 1.0 eV from a metal with trapped electrons, 0.2 ± 0.1 from a hydride's metal and 0.1 ± 0.2 from an O beside a vacancy. Beside a charged defect that was alone, with no free carriers, the shifts would be roughly 0.2 eV higher for each positive charge and lower for each negative one, which can be 100% of them, and that isn't added. The few drawn atoms leave the zero of the shifts with a hole unsure by about 0.04 eV, or 8% of a shift of 0.5 eV. In five defects' cells, a cutoff of 600 eV or four k-points moved r²SCAN's shifts by at most 0.01 eV, or 2% of their mean size. Between gases, such shifts were within about 5% of those of PySCF with all electrons, though each metal had only two or three gases. No larger cell was tried, and no second code has repeated a film.", "lab_check": "Against hydroxyls' measured O 1s shifts in eight crystalline hydroxides and oxyhydroxides, r²SCAN's were 14% (0.16 eV) off on average, mostly too small, which passes our bar of 25%. LAK's and HSE06's were 12% off. In amorphous InGaZnO₄, ZnGa₂O₄ and ZnAl₂O₄, seven separations of O 1s from a metal's line, less the same in that metal's own oxide, were 92% (0.23 eV) off in r²SCAN, which misses that bar, though the sources themselves scatter by 0.1 to 0.3 eV. The shifts of metal–metal bonds in GaSe and InSe had the right sign and were 33% too small, but are too few for a test. No shift at a vacancy or a hydride was checked.", "series": "XPS shifts: added H atoms in amorphous In–Ga oxide (In:Ga = 2:1)", "cell": {"name": "cell 4, site 85", "atoms_with_no_defect": "In48 Ga24 O108", "side_Å": 13.19, "film's_density_g/cm³": 6.44}, "charge": "+1", "hydrogen_is": "a hydroxyl", "atoms_within_4_Å_of_the_defect_or_described_below,_by_their_numbers_in_this_cell,_xyz_in_Å": "H 180: 0.00 0.00 0.00; O 117: 0.76 -0.48 0.41; O 99: -1.49 1.21 -0.49; O 162: -1.12 -1.16 -1.69; In 42: 0.61 0.16 2.46; O 85: 1.22 1.14 -1.91; O 150: -1.34 -0.57 2.23; In 47: 2.60 0.05 -0.68; Ga 50: 0.20 -0.29 -2.71; In 46: 0.77 -2.62 -0.28; O 165: -0.24 2.04 1.94; In 43: -2.21 1.20 1.45; Ga 53: -2.67 -0.10 -1.17; O 112: 1.67 -1.54 -1.91; In 19: -0.42 2.50 -1.82; O 105: 2.89 1.85 0.59; Ga 55: -1.65 -2.32 2.34; O 90: -0.91 1.15 -3.41; O 115: -0.25 -3.35 1.60; O 92: -3.70 -0.02 0.54; O 147: 2.39 -2.66 1.11; In 44: 1.45 3.25 1.39; O 125: 2.71 -0.18 2.68", "atoms": [{"line": "O 1s of atom 117", "is": "a hydroxyl's O", "neighbours_(and_how_many_O_each_metal_has)": "In at 2.15 Å (5 O), In at 2.20 Å (6 O), In at 2.25 Å (6 O); H at 0.986 Å", "from_the_defect_Å": 0.99, "in_the_perfect_film": "In at 2.03 Å (5 O), In at 2.07 Å (6 O), In at 2.10 Å (6 O)", "moved_from_there_Å": 0.13, "initial-state_shift_in_r²SCAN_eV": 1.22, "of_which_the_change_from_the_perfect_film_eV": 1.88, "shift_with_the_hole_eV": {"r²SCAN": 1.87, "LAK": 2.02, "HSE06": 1.88}}, {"line": "In 3d of atom 47", "is": "the most changed metal within 4 Å", "neighbours": "O at 2.12, 2.14, 2.15, 2.20, 2.21 and 2.22 Å; nearest metal Ga at 3.15 Å", "from_the_defect_Å": 2.69, "in_the_perfect_film": "O at 2.07, 2.16, 2.16, 2.17, 2.24 and 2.24 Å; nearest metal Ga at 3.13 Å", "moved_from_there_Å": 0.09, "initial-state_shift_in_r²SCAN_eV": 0.28, "of_which_the_change_from_the_perfect_film_eV": 0.44, "shift_with_the_hole_eV": {"r²SCAN": 0.28, "LAK": 0.31, "HSE06": 0.3}}], "other_atoms_within_4_Å": {"columns": "the atom (and its neighbours), its distance from the defect in Å, its initial-state shift in r²SCAN, and the change in that from the perfect film, in eV", "rows": ["O 99 (In2Ga) 1.98 -0.28 0.39", "O 162 (InGa2) 2.34 0.10 0.14", "In 42 (5 O) 2.54 -0.03 0.40", "O 85 (In2Ga2) 2.54 0.44 0.10", "O 150 (In2Ga) 2.67 -0.05 0.21", "Ga 50 (5 O) 2.74 -0.07 0.13", "In 46 (6 O) 2.75 0.37 0.36", "O 165 (In4) 2.83 -0.26 0.11", "In 43 (5 O) 2.90 -0.31 0.24", "Ga 53 (5 O) 2.91 0.05 0.16", "O 112 (In3Ga) 2.97 0.34 0.27", "In 19 (6 O) 3.12 -0.33 0.11", "O 105 (In3Ga) 3.48 0.12 -0.01", "Ga 55 (4 O) 3.68 0.17 0.07", "O 90 (In2Ga) 3.71 -0.40 0.08", "O 115 (In3Ga) 3.72 0.42 0.10", "O 92 (In3Ga) 3.73 0.29 0.08", "O 147 (In2Ga2) 3.75 -0.01 0.15", "In 44 (6 O) 3.82 -0.19 0.02", "O 125 (In2Ga2) 3.82 0.42 0.20"]}, "initial-state_shifts_in_r²SCAN_of_the_cell's_107_O_other_than_a_hydroxyl's": {"mean_change_from_the_perfect_film_of_the_12_within_4_Å_eV": 0.15, "greatest_eV": {"here": 0.67, "at_the_same_sites_in_the_perfect_film": 0.6}, "number_over_+0.8_eV": {"here": 0, "at_the_same_sites_in_the_perfect_film": 0}}, "rough_addition_to_the_shifts_beside_the_defect_if_it_were_alone,_with_no_background_or_free_carriers,_as_a_point_charge_in_the_film's_calculated_static_permittivity_eV": 0.17, "mean_seconds_for_one_hole_on_16_vCPUs,_with_the_last_two_starting_from_r²SCAN's_orbitals": {"the start in PBEsol": 278, "r²SCAN": 482, "LAK": 693, "HSE06": 2684}, "run_times": ["r²SCAN ground state, with core levels and field gradients, in VASP, 2 runs (180 to 181 atoms): 757 to 1,107 s each on 16 vCPUs (AMD EPYC).", "single points with a core hole in r²SCAN, then LAK, then HSE06, in VASP, 2 runs (181 atoms): 3,571 to 4,708 s each on 16 vCPUs (AMD EPYC, Intel Xeon).", "LAK ground state, with core levels and field gradients, in VASP (181 atoms): 1,487 s on 16 vCPUs (AMD EPYC).", "HSE06 ground state, with core levels and field gradients, in VASP (181 atoms): 2,562 s on 16 vCPUs (Intel Xeon)."]}